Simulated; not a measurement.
{"fragment": "N2O", "formula": "N2O", "face": "Ru(0001)", "about": "Part of a network of reactions for the thermal atomic layer deposition of Ru on itself. The slab was cut from the crystal at rev-vdW-DF2's lattice (a = 2.711, c = 4.276 Å), and is 6.4 Å thick, with its lowest 50% of atoms held. In rev-vdW-DF2's tests of this slab with Cl, CO and an adatom, a finer k-mesh than the energies' moved an energy of adsorption by up to 0.01 eV (0.5%), a wider cell (where the site was the same) by 0.01 eV (0.6%), and more held layers by 0.07 eV (3.3%), where the percentages are of those energies' mean size.", "method": "Plane-wave PAW DFT. rev-vdW-DF2 made the structures and vibrations, from starts that learned potentials proposed, and r²SCAN+rVV10, optB88-vdW and RPBE are single points on those structures. optB88-vdW is close kin to rev-vdW-DF2, so their agreement shows little, and RPBE has no dispersion, so it binds large fragments too weakly. A star marks what is adsorbed. Each fragment is alone in its cell on a clean face, where a film that grows is crowded and rough. Energies are electronic, with no zero-point energy unless they say so. The slab is Ru64, with its lowest 32 atoms held, in a cell of 1.02 nm² by 22.5 Å, with a dipole correction. Its k-mesh is 2×2 shifted for structures and 3×3 shifted for energies, which are extrapolated from a Gaussian smearing of 0.2 eV. Each energy had a search for lower electronic states. rev-vdW-DF2's also tested for a magnet, and the other methods have spin only where it found one. Free molecules and solids were relaxed in rev-vdW-DF2 too, in cells and meshes of their own, and each method has one cutoff for them and the slab. Atoms count as bonded within 1.22 times the sum of their covalent radii plus 0.1 Å, and hollows of different stacking aren't told apart. Wavenumbers are with the slab held still, so by the reduced mass the stretch of a bond to one of its atoms is too low, by up to about half where that atom is much the lighter.", "search": "The learned potential PET-MAD relaxed 112 starts, which were made by bringing the free molecule down onto the face, and as that could put its centre on the slab, 48 more that were docked. It then tried 64 changes to the lowest. Another learned potential relaxed 144 more starts. DFT relaxed 5 of the proposed structures.", "known_errors": ["Against 9 binding energies of H, O and small molecules on Ru, Rh and Ir, derived from measurements, the mean absolute error was 0.33 eV (29% of the mean size) in rev-vdW-DF2, 0.49 (43%) in r²SCAN+rVV10, 0.33 (29%) in optB88-vdW and 0.29 (25%) in RPBE. In rev-vdW-DF2, all of them were too strong. RPBE's error is mostly that of NH₃ and two alkanes, which it binds too weakly or not at all. In rev-vdW-DF2, 7 differences between them of over 0.2 eV (0.61 on average) were 25% off, and 100% had the right sign. So rev-vdW-DF2 missed our pass mark (0.2 eV and 25%, with differences under 50% off and 85% right in sign). Trends between faces are barely tested. No measured case had a halogen, a precursor or a large ligand, or was on Mo or a compound.", "A random 75 early fragments were searched again, about three times as hard and from another seed. In rev-vdW-DF2 that found a state over 0.1 eV lower (3% of a mean formation energy) in 6 of them, by at most 0.8 eV. The larger ones among them had had about 50 to 65 starts on PET-MAD, where later ones have 112."], "adsorption_energy_eV": {"reaction": "N2O(g) → N2O*", "rev-vdW-DF2": -1.25, "r²SCAN+rVV10": -1.47, "optB88-vdW": -1.22, "RPBE": -0.2, "range": "1.27 eV, 123% of their mean size (0.25 eV without RPBE)", "signs": "agree"}, "formation_energy_eV": {"reaction": "2 NH3(g) + H2O(g) → N2O* + 4 H2(g)", "rev-vdW-DF2": 3.14, "r²SCAN+rVV10": 3.42, "optB88-vdW": 3.08, "RPBE": 4.16, "range": "1.08 eV, 31% of their mean size (0.34 eV without RPBE)", "signs": "agree"}, "desorption": {"about": "Whole, by detailed balance with an ideal gas, assuming that every collision sticks with no barrier, on 15 sites a nm². It may react sooner. The adsorbate's atoms vibrate harmonically on a rigid slab, with imaginary modes and those under 50 cm⁻¹ raised to that, which understates the entropy of what is loosely bound.", "°C": [200, 300, 400], "rev-vdW-DF2_zero_point_change_on_adsorbing_eV": -0.04, "free_energy_of_adsorption_at_10_Pa_eV": {"rev-vdW-DF2": [-0.07, 0.18, 0.43], "r²SCAN+rVV10": [-0.29, -0.03, 0.22], "optB88-vdW": [-0.04, 0.21, 0.47]}, "log10_rate_constant_per_s": {"rev-vdW-DF2": [3.3, 5.6, 7.3], "r²SCAN+rVV10": [1.0, 3.7, 5.6], "optB88-vdW": [3.7, 5.9, 7.5], "range": [2.7, 2.2, 1.9]}, "unbound_at_this_structure_or_too_weakly_bound_for_a_rate_in": ["RPBE"]}, "in_rev-vdW-DF2": {"bonded": "N to 3 Ru; N to 1 Ru; O to 1 Ru", "bonds_to_the_slab_Å": {"N1–Ru(s)": [1.99, 2.09, 2.1], "N2–Ru(s)": [2.14], "O3–Ru(s)": [2.07]}, "own_bonds_Å": {"N1–N2": 1.37, "N2–O3": 1.37}, "bader_charge_e": -1.16, "bader_charges_e": {"N1": -0.61, "N2": 0.03, "O3": -0.57}, "work_function_eV": {"clean": 5.3, "with_it": 5.63}, "d_band_centre_of_the_bonded_atoms_when_clean_eV": -1.46, "largest_move_of_a_slab_atom_Å": 0.13, "wavenumbers_cm-1": "128 200 301 345 427 452 671 691 849", "poses_and_their_eV_above_it_on_the_structures_mesh": [["N to 3 Ru; N to 1 Ru; O to 1 Ru", 0.0], ["N to 2 Ru; N to 1 Ru", 0.15], ["N to 2 Ru; O to 1 Ru", 0.33]], "structure_Å": "N1 0.00 0.00 1.28; N2 -0.36 1.12 1.99; O3 -1.72 1.28 2.00; Ru(s) -1.28 -0.86 0.02; Ru(s) 1.54 -0.77 0.11; Ru(s) 0.18 1.64 -0.01; Ru(s) -2.50 1.56 0.10"}, "doubts": ["Some of these results are doubtful; see the notes after them."], "notes_on_the_results": {"doubts": ["In DFT 2 of its 5 starts didn't stay whole, and the lowest of those became N2* + O*, so this minimum may be a high and short-lived one, whose energy is no guide to how strongly the face binds it."]}, "run_times": ["a search for a fragment's poses with the learned potential PET-MAD (67 atoms): 562 s on 16 vCPUs (AMD EPYC).", "relaxations with a learned potential, and not DFT (67 atoms): 16 s on one shared H100.", "rev-vdW-DF2 relaxation of a slab, 6 runs (64 to 67 atoms): 29 to 214 s each on 16 vCPUs (AMD EPYC).", "rev-vdW-DF2 single point on a slab, with a search for lower electronic states, 3 runs (64 to 67 atoms): 16 to 310 s each on 16 vCPUs (AMD EPYC).", "r²SCAN+rVV10 single point on a slab, with a search for lower electronic states, 2 runs (64 to 67 atoms): 130 to 160 s each on 16 vCPUs (AMD EPYC).", "optB88-vdW single point on a slab, with a search for lower electronic states, 2 runs (64 to 67 atoms): 32 to 63 s each on 16 vCPUs (AMD EPYC).", "RPBE single point on a slab, with a search for lower electronic states, 2 runs (64 to 67 atoms): 24 to 56 s each on 16 vCPUs (AMD EPYC).", "rev-vdW-DF2 force constants of an adsorbate by finite differences in the DFT code (67 atoms): 250 s on 16 vCPUs (AMD EPYC)."]}